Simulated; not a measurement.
{"formula": "Nb2Mo", "space_group": "I4/mmm", "property": "electric field gradients and quadrupole couplings", "method": {"name": "r²SCAN", "program": "dft", "known_error": "In our tests on 74 crystals, 83 quadrupole couplings of various elements lay typically 10% from the measured ones, and within 25% four times in five, though small ones can be far off."}, "notes": ["The gradients are for atoms at rest. Vzz is the tensor's principal value of largest size. A coupling is the size of eQVzz/h, for the isotope's tabulated quadrupole moment Q (Stone, IAEA, INDC(NDS)-0833, 2021)."], "caution": "Some of these results are doubtful; see the notes after them.", "structure": {"cell": {"a": 3.229, "c": 9.849}, "sites": [["Nb", "4e", 0, 0, 0.3396], ["Mo", "2a", 0, 0, 0]], "relaxed_in": "r²SCAN", "starting_structure": "a calculated one from the Alexandria database"}, "values": {"sites": {"Nb": {"Vzz_1e21_V_per_m2": 0.01}, "Mo": {"Vzz_1e21_V_per_m2": 0.05, "asymmetry": 0.0, "isotope": "95Mo", "quadrupole_coupling_size_MHz": 0.024, "highest_NQR_line_MHz": 0.007}}}, "ground_state": {"method": "r²SCAN", "program": "dft", "energy_above_hull_meV_per_atom": 0, "magnetic_order": "none"}, "notes_on_the_results": {"notes": ["At Nb, a coarser mesh of k-points changes the gradient by 157%.", "By Löwdin's projections, Nb's d orbitals hold 4.29 electrons, and dxy + dx²−y² − (dxz + dyz)/2 − dz² is −0.02, with z along the axis of Vzz. These counts move charge from anions to cations, so they compare only between sites with like neighbours, and to about 0.03 electron. A positive imbalance makes Vzz more positive, but uneven p orbitals, which aren't counted, often outweigh it.", "At Mo, a coarser mesh of k-points may change the gradient by up to a quarter, or by 0.04 × 10²¹ V/m² where it is small.", "At Nb the asymmetry comes out as 0.00, with Vzz along c, and 93Nb's coupling and highest NQR line as 0.112 and 0.019 MHz. Only Vzz is given as a value, and it shows only that the gradient is near zero, since in a metal so small a one may be mostly the k-mesh's noise."]}, "run_times": {"this_property": ["r²SCAN single point with electric field gradients (3 atoms, 21,600 k-points): 10 s on 16 vCPUs (AMD EPYC).", "r²SCAN single point with electric field gradients (3 atoms, 7,776 k-points): 15 s on 4 vCPUs (AMD EPYC).", "r²SCAN single point (3 atoms, 3,969 k-points): 7 s on 4 vCPUs (AMD EPYC).", "Together these used 4.1 vCPU-minutes."]}}